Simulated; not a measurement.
{"formula": "YHfRu2", "space_group": "P4/mmm", "property": "electric field gradients and quadrupole couplings", "method": {"name": "r²SCAN", "program": "dft", "known_error": "In our tests on 74 crystals, 83 quadrupole couplings of various elements lay typically 10% from the measured ones, and within 25% four times in five, though small ones can be far off."}, "notes": ["The gradients are for atoms at rest. Vzz is the tensor's principal value of largest size. A coupling is the size of eQVzz/h, for the isotope's tabulated quadrupole moment Q (Stone, IAEA, INDC(NDS)-0833, 2021).", "Spin–orbit coupling is left out, which can move the gradients at and beside Hf. In our tests it moved some heavy elements' by next to nothing, and Bi's in Bi₂Se₃ by over half."], "caution": "Some of these results are doubtful; see the notes after them.", "structure": {"cell": {"a": 4.68, "c": 3.29}, "sites": [["Y", "1a", 0, 0, 0], ["Hf", "1c", 0.5, 0.5, 0], ["Ru", "2e", 0, 0.5, 0.5]], "relaxed_in": "r²SCAN", "starting_structure": "a calculated one from the Alexandria database"}, "values": {"sites": {"Y": {"Vzz_1e21_V_per_m2": 3.61, "asymmetry": 0.0}, "Hf": {"Vzz_1e21_V_per_m2": -6.35, "asymmetry": 0.0, "Vzz_axis": "along c", "isotope": "177Hf", "quadrupole_coupling_size_MHz": 518, "highest_NQR_line_MHz": 111}, "Ru": {"Vzz_1e21_V_per_m2": 1.93, "asymmetry": 0.91, "isotope": "101Ru", "quadrupole_coupling_size_MHz": 21.5, "highest_NQR_line_MHz": 5.76}}}, "ground_state": {"method": "r²SCAN", "program": "dft", "energy_above_hull_meV_per_atom": 60, "magnetic_order": "none"}, "notes_on_the_results": {"notes": ["At Y and Ru, a coarser mesh of k-points may change the gradient by up to a quarter, or by 0.04 × 10²¹ V/m² where it is small.", "Where the asymmetry is near 1, Vzz's sign and axis say little.", "The remaining notes are on the crystal's structure and ground state.", "Another structure of this formula, one from Alexandria in space group P4/mmm too but with its atoms arranged differently, lies 54 meV per atom below the crystal."]}, "run_times": {"this_property": ["r²SCAN single point with electric field gradients (4 atoms, 13,872 k-points): 29 s on 16 vCPUs (Intel Xeon).", "r²SCAN single point with electric field gradients (4 atoms, 5,408 k-points): 44 s on 4 vCPUs (Intel Xeon).", "Together these used 11 vCPU-minutes."]}}